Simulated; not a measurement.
{"formula": "NiTi2O5", "space_group": "Cmcm", "property": "relaxed structure and formation energy", "method": {"name": "r²SCAN+U (U = 2.4 eV on Ni and 1.4 eV on Ti)", "program": "dft", "known_error": "On oxides and halides with a U in our tests, it missed measured formation enthalpies by 0.03 eV per atom and volumes by 1% on average. Its competing phases and elements may have used one too. Put on one zero, their energies agreed within 0.13 meV per atom in nine of ten, but about one magnetic run in fifty ended in another state."}, "notes": ["A learned potential took the relaxation's first steps, and DFT finished it. No distortion of lower symmetry was looked for, except any that an order of spins or orbitals brings, so the crystal may be unstable against one.", "The hull is built from a list of measured and predicted phases of these elements, in the same method. Most of those were relaxed by a learned potential and then loosely by DFT, which in a few left the potential's cell as it was.", "The energies of the metals with a U, and of O₂, F₂ and Cl₂, each have a shift that is fitted to measured formation enthalpies.", "A label such as O1 counts that element's sites, in the structure's order.", "The formation energy is relative to Ni's fitted energy, Ti's fitted energy and O₂'s fitted energy.", "Our list of phases has no other structure of this formula, so none was compared.", "In our tests on oxides of divalent Mn or Ni, the gap in r²SCAN with a U was mostly too narrow, by up to 1.8 eV.", "r²SCAN+U can choose the wrong magnetic order, or give one to a crystal that really has none."], "structure": {"cell": {"a": 3.788, "b": 9.613, "c": 9.963}, "sites": [["Ni", "4c", 0, 0.1941, 0.25], ["Ti", "8f", 0, 0.1354, 0.5678], ["O", "4c", 0, 0.7758, 0.25], ["O", "8f", 0, 0.0467, 0.1128], ["O", "8f", 0, 0.3153, 0.0624]], "relaxed_in": "r²SCAN+U (U = 2.4 eV on Ni and 1.4 eV on Ti)", "before_relaxation": {"source": "a calculated one from the Open Quantum Materials Database", "space_group": "Cmcm", "cell": {"a": 3.78, "b": 9.632, "c": 9.934}, "sites": [["Ni", "4c", 0, 0.1969, 0.25], ["Ti", "8f", 0, 0.1352, 0.5672], ["O", "4c", 0, 0.7754, 0.25], ["O", "8f", 0, 0.0481, 0.1145], ["O", "8f", 0, 0.3158, 0.0631]]}}, "values": {"formation_energy_eV_per_atom": -2.755, "energy_above_hull_meV_per_atom": 34, "band_gap_eV": 2.52, "gap_is_direct": true, "least_direct_gap_eV": 2.52, "density_g_per_cm3": 4.29, "volume_Å3_per_atom": 11.34, "magnetic_order": "antiferromagnetic", "kind_of_order_is_decided_in_this_method": true, "net_moment_μB_per_formula_unit": 0.0, "dimensions_of_bonding": 3, "is_polar": false, "nearest_neighbours_Å": {"Ti–O": 1.81, "Ni–O": 1.97}, "neighbours": {"Ni": "6 O (2 at 1.97, 2 at 2.05 and 2 at 2.20 Å)", "Ti": "6 O at 1.81 to 2.16 Å [TiO₆ octahedron, uneven bonds, angles 78 to 104°]", "O1": "2 Ti at 2.01 Å and 2 Ni at 2.05 Å", "O2": "2 Ti at 1.81 and 1.99 Å and 1 Ni at 1.97 Å", "O3": "3 Ti (2 at 1.95 and 1 at 2.16 Å) and 1 Ni at 2.20 Å"}, "shortest_distances_of_other_pairs_Å": {"Ti–Ti": 2.93, "Ni–Ti": 3.09, "Ni–Ni": 3.79}, "lowest_mixture_of_other_formulas": [{"formula": "NiTiO3", "space_group": "R-3", "share_of_atoms": 0.625, "formation_energy_eV_per_atom": -2.482, "structure_is_from": "the Materials Project"}, {"formula": "TiO2", "space_group": "I4_1/amd", "share_of_atoms": 0.375, "formation_energy_eV_per_atom": -3.301, "structure_is_from": "the Materials Project"}], "energy_above_that_mixture_meV_per_atom": 34}, "notes_on_the_results": {"notes": ["Through its 6 O, Ni shares edges with 6 Ti, and corners with 2 Ni (Ni–O–Ni 135°) and 2 Ti. Through its 6 O, Ti shares edges with 3 Ni and 3 Ti, and corners with 1 Ni and 3 Ti (Ti–O–Ti 130 to 152°).", "The TiO₂ in the mixture lies 8 meV per atom below its usual form, which is in space group P4_2/mnm (COD 9001681).", "The relaxed crystal is itself among the listed phases, one built by analogy.", "Occupations of the d shells' natural orbitals, out of 1 for each spin, with U = 2.4 eV on Ni and 1.4 eV on Ti: Ni, majority 1.00 × 3, 0.99 × 2 and minority 1.00, 0.99 × 2, 0.14 × 2; Ti, majority 0.30, 0.28, 0.19, 0.17, 0.15 and minority 0.29, 0.28, 0.20, 0.15 × 2.", "The band gap is direct, at the zone-boundary point k = (0, 1, 0). Here k is in the reciprocal axes of the conventional cell."]}, "run_times": {"relaxation_and_ground_state": ["The learned potential PET-OMat, first guess at the structure, which DFT may not use (16 atoms): 8 s on 4 vCPUs (AMD EPYC).", "r²SCAN+U single point, 8 runs: from 6 s (16 atoms, 48 k-points, light settings) to 16 s (16 atoms, 48 k-points, spin-polarised, light settings) on 4 vCPUs, summing to 97 s.", "r²SCAN+U single point, 7 runs (spin-polarised): from 5 s (32 atoms, 24 k-points, light settings) to 20 s (16 atoms, 240 k-points) on 16 vCPUs, summing to 84 s.", "r²SCAN+U relaxation (16 atoms, 48 k-points, spin-polarised, 7 steps): 18 s on 16 vCPUs (Intel Xeon).", "r²SCAN+U single point with band energies, 2 runs (16 atoms, 240 k-points, spin-polarised): 17 s (bands at 4 k-points) and 23 s (bands at 84 k-points) on 16 vCPUs (AMD EPYC).", "Together these used 45 vCPU-minutes."]}}